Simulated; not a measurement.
{"formula": "Cs3Pb2I2Br5", "space_group": "I4/mmm", "property": "refractive index and optical absorption", "method": {"name": "r²SCAN+rVV10 by independent particles, moved to HSE06's gap, without excitons, local fields, phonons or spin–orbit coupling", "program": "dft", "known_error": "In our tests on 54 crystals with direct gaps over 1.2 eV, it missed the refractive index measured below the gap by 3% on average, while Abbe numbers were about a quarter too high, and absorption near the edge was often only half the measured."}, "notes": ["If p, d or f levels of Pb and I form a band edge, spin–orbit coupling mixes them, which can shrink the spread between polarisations.", "The onsets share the error of HSE06's gap. In our tests on ten halides of Tl or Pb, HSE06 without spin–orbit coupling missed the measured gap by 0.3 eV on average, either way.", "If this is a halide perovskite, its gap with the coupling is far too narrow: in our tests by 0.5 eV with germanium, and in static cubic cells by 1.1 to 2.1 with tin and 1.5 with lead.", "Coordinates of k are in the reciprocal axes of the conventional cell.", "The remaining notes are on the crystal's structure and ground state.", "Without spin–orbit coupling, the gap in r²SCAN+rVV10 of a halide of Tl or Pb is typically about 10% too narrow.", "With spin–orbit coupling a gap in r²SCAN+rVV10 is usually too narrow, so it needn't be nearer the real one than the gap without."], "caution": "Some of these results are doubtful; see the notes after them.", "structure": {"cell": {"a": 5.866, "c": 30.45}, "sites": [["Cs", "2a", 0, 0, 0], ["Cs", "4e", 0, 0, 0.1738], ["Pb", "4e", 0, 0, 0.402], ["I", "4e", 0, 0, 0.2984], ["Br", "2b", 0, 0, 0.5], ["Br", "8g", 0, 0.5, 0.0917]], "relaxed_in": "r²SCAN+rVV10", "starting_structure": "a calculated one from the Alexandria database"}, "values": {"refractive_index_at_long_wavelengths": 2.02, "electronic_permittivity": 4.08, "refractive_index_at_589_nm": 2.17, "birefringence_at_long_wavelengths": 0.025, "birefringence_at_589_nm": 0.009, "abbe_number": null, "onset_of_direct_absorption_at_1_per_μm_eV": 2.53, "onset_above_band_gap_eV": 0.01, "onset_of_direct_absorption_at_10_per_μm_eV": 3.21, "direct_absorption_at_589_nm_per_μm": 0, "efficiency_of_an_ideal_solar_cell_0.5_μm_thick_by_direct_absorption_percent": 11.8}, "ground_state": {"method": "r²SCAN+rVV10", "program": "dft", "energy_above_hull_meV_per_atom": 18, "magnetic_order": "none"}, "notes_on_the_results": {"notes": ["Every transition is moved up by 0.27 eV, which makes the least direct gap 2.52 eV, as in HSE06. That is also its band gap.", "The transition across r²SCAN+rVV10's least direct gap, at the zone-boundary point k = (0.5, 0.5, 0), is allowed: its Kane energy 2|p|²/m is 3.04 eV, as a mean over polarisations (4.6 across c and 0.00 along c). Another strong transition lies only 0.06 eV higher, and isn't counted.", "Some polarisation reaches 1 per μm at 2.52 eV, and at 3.22 eV all of them do, a spread of 0.69 eV. By axis, it is first reached at 2.52 eV across c and 3.22 eV along c.", "Up to 10 eV, the mean ε₂, smoothed by 0.1 eV, has peaks of 4.7 at 4.8 eV, 3.8 at 6.9 eV and 3.3 at 8.0 eV.", "The mean index rises by 0.2645 from 656 to 486 nm, for an Abbe number of 4.4, which doesn't count, since the crystal absorbs at or near those wavelengths.", "Sunlight (AM1.5G) offers 5.9 mA/cm² above the band gap of 2.52 eV, of which a film 500 nm thick on a mirror, with no reflection at its front, absorbs 5.7. With only the radiative loss of a perfect absorber with that gap, a film's efficiency would be 11.8%.", "Spin–orbit coupling, which is left out, narrows the least direct gap by 0.98 eV, and may move the onsets by as much. The absorption at 589 nm could then be much stronger. A solar cell's efficiency could be far from this one."]}, "run_times": {"this_property": ["HSE06 single point with band energies (12 atoms, 25 k-points, bands at 2 k-points): 23 s on 16 vCPUs (Intel Xeon).", "r²SCAN+rVV10 single point with independent-particle optics (12 atoms, 49 k-points, 149 bands, k·p interpolation between the k-points): 69 s on 4 vCPUs (AMD EPYC).", "r²SCAN+rVV10 single point with independent-particle optics (12 atoms, 49 k-points, 1 k-point for the optics, 28 empty bands): 35 s on 4 vCPUs (AMD EPYC).", "Together these used 13 vCPU-minutes."]}}